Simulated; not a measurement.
{"formula": "CaIr3Sn7", "space_group": "R-3c", "property": "optical response and colour of a metal", "method": {"name": "r²SCAN", "program": "dft", "known_error": "In our tests on 21 metals, its reflectance near 633 nm missed the measured one by 4 percentage points in the median, but by 19 to 28 in copper, TiN and AuAl₂, and in an earlier test by 38 in VN."}, "notes": ["The spectrum is that of independent particles, without local fields or spin–orbit coupling. The free electrons' damping isn't calculated, but taken as 0.1 eV. The transitions between bands are smeared by 0.1 eV, and their lifetimes, which would smooth peaks and dips, are left out.", "A reflectance is a flat surface's at normal incidence, and the colour is that of its mirror reflection in daylight. They and ε are means over polarisations. The film is free-standing and has that mean ε, and the sunlight is AM1.5G. The sphere is far smaller than the wavelength, and a value for a range is a mean over photon energy. The dip is the lowest clear local minimum from 390 to 750 nm, and its place is only rough.", "The lowest plasmon is taken as the first energy at which ε₁ rises through zero with an ε₂ under 2, or under 5 if that zero is sharp. The strongest peak of energy loss can lie far higher. Over 8 eV ε₁ often grazes zero, so the plasmon can be many eV wide, and another zero could have counted. Its energy hasn't been tested against measurement.", "The remaining notes are on the crystal's structure and ground state.", "r²SCAN puts grey tin, the reference for Sn, about 0.1 eV per atom too far below white tin, the metal (against the real difference in Mehl et al., arXiv:2010.07168). So a metal's formation energy can be about 0.1 eV too high for each Sn atom, as our fit to measured intermetallics also finds, with a wide scatter. That changes its energy above the hull only where elemental Sn is a competing phase."], "structure": {"cell": {"a": 8.511, "c": 22.496}, "sites": [["Ca", "6b", 0, 0, 0], ["Ir", "18e", 0.3198, 0, 0.25], ["Sn", "6a", 0, 0, 0.25], ["Sn", "36f", 0.0168, 0.2182, 0.1363]], "relaxed_in": "r²SCAN", "starting_structure": "a guess, made by putting other elements into another crystal's structure, and relaxing or resizing it with learned potentials"}, "values": {"unscreened_plasma_energy_of_free_electrons_eV": 2.71, "least_unscreened_plasma_energy_over_polarisations_eV": 1.84, "polarisation_of_plasmon_and_onset": "across c", "lowest_plasmon_eV": 15.39, "interband_onset_eV": null, "reflectance_percent": {"450 nm": 51, "550 nm": 49, "633 nm": 53, "650 nm": 53}, "permittivity_at_633_nm": {"ε1": 9.0, "ε2": 24}, "dip_in_reflectance": {"wavelength_nm": 560, "reflectance_percent": 49}, "interband_ε2": {"0.5 eV": 23, "0.75 eV": 18, "1 eV": 24, "1.25 eV": 23, "1.5 eV": 23, "2 eV": 23, "3 eV": 19, "5 eV": 12}, "colour_CIELAB": {"L*": 76, "a*": 1, "b*": -1, "C*": 2}, "sunlight_absorbed_by_an_opaque_piece_percent": 48, "daylight_through_a_10_nm_film_percent": 20, "width_of_hyperbolic_range_eV": 0.0, "absorption_of_a_small_sphere_in_water_um2_per_um3": {"400 to 700 nm": 9.9, "700 to 1350 nm": 3.7}, "mean_interband_ε2_from_800_to_2500_nm": 22}, "ground_state": {"method": "r²SCAN", "program": "dft", "energy_above_hull_meV_per_atom": 44, "magnetic_order": "none"}, "notes_on_the_results": {"notes": ["The free electrons' plasma energy is 2.71 eV (3.1 across c and 1.8 along c). The plasmon is given for light polarised across c, where the crystal conducts best. That polarisation's ε₁ first rises through zero at 0.58 eV, but with an ε₂ of 20 that is too damped to count as a plasmon. The lowest zero that is sharp, or has little loss, is the plasmon at 15.39 eV.", "Up to 8 eV, the mean ε₂ of the transitions between bands has a local peak of 25 at 1.8 eV. For light polarised across c, the ε₂ of the transitions between bands is already over 1 at 0.3 eV, the lowest energy that is looked at, so no onset is given. A clear window, in which it stays under 1 just above the plasmon, is looked for only where the plasmon lies under 5 eV.", "At 633 nm, depending on the polarisation, it reflects 52% across c and 55% along c, a contrast of 3 points.", "The absorption of a small sphere of it in water has no strong, clear peak between 0.5 and 5 eV, but rises to 46 μm² per μm³ by 5 eV. The sphere's plasmon needs ε₁ near −3.5 and a small ε₂.", "From 3.33 eV to 3.80 eV, ε₁ is negative for one polarisation and positive for another, and that is the widest of several such stretches. But to count as hyperbolic it has to be larger in size than ε₂ in both, and no such range is 0.05 eV wide. Within that stretch it comes nearest at 3.55 eV, where ε is 2.0 + 19i across c and −1.8 + 18i along c."]}, "run_times": {"this_property": ["r²SCAN single point with independent-particle optics (22 atoms, 5×5×5 k-mesh, 333 bands, k·p interpolation between the k-points): 87 s on 16 vCPUs (Intel Xeon)."]}}